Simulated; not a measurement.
{"formula": "Li2RhGa", "space_group": "F-43m", "property": "orbital make-up of the electronic states", "method": {"name": "r²SCAN, with Löwdin's projections of the states", "program": "our DFT code", "known_error": "In our tests on 61 crystals, our DFT code and VASP agreed within 0.05 eV on a centre and 1 point on a share nine times in ten, but another choice of orbitals often changes a share by 10 to 60% of itself, and typically moves a centre by 0.1 eV, or by 0.3 for an early metal's d and 0.7 for a metal's p."}, "notes": ["Our DFT code projects the states on free atoms' orbitals, made orthogonal by Löwdin's method, and our own script averages over energy, so counts and shares are approximate.", "A shell's centre is the mean energy of the middle 80% of its filled states, over all its element's atoms, and its marks are the means around their 10% and 90% points. Its count includes its share of the bonds, so a formally empty shell has one too.", "Energies are from the Fermi level, and states are counted down to −12 eV, or −17 for Ga 4s and Ga 4p. A shell may have gaps between its marks, so its centre is a mean and needn't be a level. Weight in a distant band can pull a mark far out, and the centre too.", "Densities of states are of both spins, and are converged to about 5%, except beside narrow peaks and in dips. Those at the Fermi level are averaged over about 0.1 eV, so beside a steep edge they take in its tail.", "The rest of the states lies in shells that aren't named, such as most elements' outer s, or in no orbital, as between the atoms. Most metals' empty p shells aren't projected on, so their neighbours' counts and shares take in part of that weight."], "structure": {"cell": {"a": 5.942}, "sites": [["Li", "4a", 0, 0, 0], ["Li", "4c", 0.25, 0.25, 0.25], ["Rh", "4b", 0.5, 0.5, 0.5], ["Ga", "4d", 0.75, 0.75, 0.75]], "relaxed_in": "r²SCAN", "starting_structure": "a measured one from the Crystallography Open Database"}, "values": {"filled_shells": {"Rh 4d": {"electrons_per_atom": 8.6, "centre_eV": -2.23, "lower_mark_eV": -3.5, "upper_mark_eV": -1.2}, "Ga 4s": {"electrons_per_atom": 1.3, "centre_eV": -6.78, "lower_mark_eV": -7.7, "upper_mark_eV": -3.3}, "Ga 4p": {"electrons_per_atom": 2.4, "centre_eV": -2.71, "lower_mark_eV": -3.9, "upper_mark_eV": -0.5}}, "states_at_the_fermi_level_per_eV_per_atom": 0.31, "mean_states_per_eV_per_atom_in_ranges_from_the_fermi_level": {"−1.5 to 0 eV": 0.34, "−0.3 to 0 eV": 0.32, "0 to 0.3 eV": 0.3, "0 to 1.5 eV": 0.32}, "shares_at_the_fermi_level_percent": {"Ga 4p": 41, "Rh 4d": 37, "Ga 4s": 4, "the rest": 18}, "states_at_the_fermi_level_per_eV_per_atom_of_its_element": {"Rh 4d": 0.45, "Ga 4s": 0.053, "Ga 4p": 0.51}}, "ground_state": {"method": "r²SCAN", "program": "our DFT code", "energy_above_hull_meV_per_atom": 0, "magnetic_order": "none"}, "notes_on_the_results": {"notes": ["Within 1.5 eV of the Fermi level the density of states, per eV and atom and averaged over about 0.1 eV, is highest (0.74) at the lower end of that range. Within 1.5 eV of the Fermi level it is lowest (0.16) at −1.40 eV."]}, "run_times": {"this_property": ["Our DFT code, r²SCAN single point with density of states (4 atoms, 10×10×10 k-mesh, 19×19×19 k-mesh for the density of states): 13 s on 4 vCPUs (AMD EPYC)."]}}